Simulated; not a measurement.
{"material": "A free film of body-centred tetragonal (P4₂/mnm) ZnO with (100) faces, 8 layers of cations thick, at its crystal's own lattice, bare", "series": ["A free film of body-centred tetragonal (P4₂/mnm) ZnO with (100) faces, at its crystal's own lattice, bare. What changes is the thickness.", "A free film of a compound in the phase body-centred tetragonal (P4₂/mnm) with (100) faces, 8 layers of cations thick, at its crystal's own lattice, bare. What changes is the compound."], "method": "Plane-wave PAW DFT in VASP 6.6.1, with static nuclei and a 600 eV cutoff, on a neutral periodic film of Zn16O16 with 14 Å of vacuum and a dipole correction. It was cut from the crystal's r²SCAN+rVV10 structure (indexed on a cell of 5.492, 5.492 and 3.254 Å at 90.0°, 90.0° and 90.0°), with a face of 3.254 × 5.492 Å at 90.0°. Energies are on a 3×3 k-mesh that is shifted off Γ. Levels are on a 6×4 one with Γ, which can miss a band's edge, and so are HSE06's energies, as differences from r²SCAN+rVV10's. One-shot HSE06 is HSE06's energy and levels on r²SCAN+rVV10's orbitals, without self-consistency. There is no vibrational energy, substrate or electrode. The learned potential PET-MAD, with an electrostatic term of ours, relaxed 256 arrangements of a face on 2 cuts of the crystal, with the inside held, and then 31 whole films. With its steps, r²SCAN+rVV10 relaxed 1 structure. No larger cell was searched, and no other phase unless the film fell into it. Every atom was free, with no symmetry. The other functionals' values are single points on that structure and on its crystal's. By our own marks, a film keeps its phase if at most a twentieth of its middle layers' bonds break, as few are new, and as vectors they lie within 0.35 Å of the crystal's on average. A bond that moves by over 1.2 Å counts as broken.", "known_errors": ["r²SCAN+rVV10's bare surface energies, as means over Wulff shapes, against 17 measured on oxides, nearly all by calorimetry on powders: 28% off on average (our mark is 25%), and 7 are too large in size; the changes between them are 79% off (mark 50%), and 37 of 49 go the right way. This missed our marks. The measurements disagree too: monoclinic ZrO2 has 3.45 J/m² by its heat of solution (Radha et al., 2009), and 1.93 by that of adsorbing water (Drazin and Castro, 2015).", "r²SCAN+rVV10's shifts of the outer atoms, against 18 from diffraction on TiO2, Al2O3, MgO and ZnO: 64% off on average (our mark is 40%), and 12 are too large in size; 16 of 18 have the right sign. This missed our marks.", "The crystals' ionisation energies in HSE06, one-shot or self-consistent, against 9 from photoemission on oxides and GaN: 7% off on average (our mark is 10%), and 3 are too large in size; the changes between them are 71% off (mark 50%), and 24 of 27 go the right way. This missed our marks.", "A search with twice the effort, from another seed, found a lower form, by over 0.02 J/m², in 0 of 40 bare films that keep their phase. The largest gain was 0.00 J/m², or 0% of their mean surface energy.", "The records give the forms so found, but a film with no such start may have missed as much.", "In PBEsol, Quantum ESPRESSO's energies for each area differ from VASP's by 1.1% on average, in 82 of our bare films.", "On average over the 27 of our bare ZnO films that had both, one-shot HSE06 differs from self-consistent HSE06 by 0.4% in the energy for each area, +0.32 eV (+5.0%) in the ionisation energy and +0.09 eV (+3.4%) in the gap."], "thickness_at_the_crystal's_density_nm": 2.2, "r²SCAN+rVV10_phase": "Of the 40 bonds that its middle has as cut, it has broken 0, and it has made 0 new. As vectors they lie 0.02 Å from the crystal's. The coordination there is 4.0. So it keeps its phase.", "energies": {"about": "The film's energy over that of its crystal, for the area of its two faces, so it's their mean.", "surface_energy_J_per_m2": {"r²SCAN+rVV10": 0.921, "r²SCAN": 0.766, "PBEsol": 0.672, "LDA": 0.78, "one-shot HSE06": 0.667, "spread_as_percent_of_the_main_value": 28}, "the_compound's_usual_phase": "wurtzite (P6₃mc)", "the_film's_energy_over_that_phase's_crystal_meV_per_cation": {"r²SCAN+rVV10": 205.1, "r²SCAN": 172.3, "PBEsol": 155.7, "LDA": 181.7, "one-shot HSE06": 143.8}, "its_own_crystal's_part_of_that_meV_per_cation": {"r²SCAN+rVV10": 76.7, "r²SCAN": 65.5, "PBEsol": 61.9, "LDA": 73.0, "one-shot HSE06": 50.7}}, "r²SCAN+rVV10_stress": {"about": "The film's stress beyond its crystal's, as the mean of its two faces. It's positive where a face would shrink, and x is along the cell's first axis.", "surface_stress_N_per_m": {"xx": -0.93, "yy": -1.16, "xy": 0.0}}, "levels_eV": {"the_top's_vacuum_over_the_bottom's": {"r²SCAN+rVV10": 0.01, "r²SCAN": 0.01, "PBEsol": 0.01, "LDA": 0.01}, "about_the_edges": "Against the vacuum beside each face. The film's own edges are its last filled and first empty levels, wherever in the film they lie. The crystal's edges are those of the bulk, placed by the mean potential at the middle layers' cations, so they leave out surface states and confinement.", "the_film's_own_edges": {"r²SCAN+rVV10": {"top": {"ionisation_energy": 5.85, "electron_affinity": 4.73}, "bottom": {"ionisation_energy": 5.84, "electron_affinity": 4.72}, "gap": 1.12}, "one-shot HSE06": {"top": {"ionisation_energy": 6.95, "electron_affinity": 4.42}, "bottom": {"ionisation_energy": 6.95, "electron_affinity": 4.42}, "gap": 2.53}}, "the_crystal's_edges": {"r²SCAN+rVV10": {"top": {"ionisation_energy": 6.08, "electron_affinity": 4.93}, "bottom": {"ionisation_energy": 6.08, "electron_affinity": 4.92}, "gap": 1.16}, "one-shot HSE06": {"top": {"ionisation_energy": 7.17, "electron_affinity": 4.57}, "bottom": {"ionisation_energy": 7.17, "electron_affinity": 4.57}, "gap": 2.6}}}, "r²SCAN+rVV10_structure": {"about": "Coordinations are Hoppe's effective ones, with their weighted bond lengths. An anion's charge is Bader's, with its hydrogens'. A face's anions are those down to 1.2 Å under its outer layer of cations.", "space_group_within_0.05_A": "P-1", "its_cut_leaves_two_like_faces": true, "the_crystal": {"coordination": 4.0, "bond_A": 1.966, "bader_charge_e": 1.27, "anions": ["4 O on 4 cations at 1.97 Å, -1.27 e"]}, "layers_of_cations_from_the_top": {"coordination": [3.4, 3.9, 4.0, 4.0, 4.0, 4.0, 3.9, 3.4], "bond_A": [1.918, 1.961, 1.966, 1.967, 1.967, 1.966, 1.961, 1.918], "bader_charge_e": [1.26, 1.27, 1.27, 1.27, 1.27, 1.27, 1.27, 1.26]}, "spacings_between_them_A": [2.62, 2.72, 2.743, 2.744, 2.743, 2.721, 2.62], "their_changes_from_the_crystal's_percent": [-4.6, -0.9, -0.1, -0.1, -0.1, -0.9, -4.6], "each_face's_anions_and_any_foreign_ones_inside": {"top": ["1 O on 3 cations at 1.88 Å, -1.23 e", "1 O on 4 cations at 1.97 Å, -1.26 e"], "bottom": ["1 O on 3 cations at 1.88 Å, -1.23 e", "1 O on 4 cations at 1.97 Å, -1.26 e"]}, "cell_A": [[3.254, 0.0, 0.0], [0.0, 5.492, 0.0], [0.0, 0.0, 33.8]], "fractional_positions": {"O": "0.5047 0.1880 0.7932; 0.0050 0.6897 0.7725; 0.0055 0.3135 0.7139; 0.5054 0.8149 0.6920; 0.5054 0.1852 0.6329; 0.0055 0.6854 0.6109; 0.0047 0.3196 0.5516; 0.5049 0.8199 0.5297; 0.5024 0.1868 0.4703; 0.0027 0.6869 0.4484; 0.9986 0.3204 0.3890; 0.4990 0.8203 0.3671; 0.4947 0.1873 0.3078; 0.9951 0.6885 0.2862; 0.9935 0.3144 0.2273; 0.4940 0.8160 0.2068", "Zn": "0.5051 0.8572 0.7836; 0.0047 0.3270 0.7757; 0.0055 0.6690 0.7117; 0.5057 0.1800 0.6927; 0.5056 0.8219 0.6324; 0.0055 0.3202 0.6111; 0.0050 0.6846 0.5515; 0.5048 0.1854 0.5297; 0.5028 0.8215 0.4703; 0.0026 0.3220 0.4484; 0.9990 0.6858 0.3889; 0.4986 0.1837 0.3675; 0.4950 0.8219 0.3074; 0.9946 0.3325 0.2880; 0.9939 0.6775 0.2243; 0.4933 0.1470 0.2161"}}, "run_times": ["a crystal's r²SCAN+rVV10 relaxation in VASP, with steps from PET-MAD (8 atoms): 727 s on 16 vCPUs (AMD EPYC).", "a search of the faces with the learned potential PET-MAD, 3 runs (32 atoms): 54 to 75 s each on 16 vCPUs (AMD EPYC).", "a film's r²SCAN+rVV10 relaxation in VASP, with steps from PET-MAD (32 atoms): 1,934 s on 16 vCPUs (AMD EPYC).", "relaxations with the learned potential PET-MAD (32 atoms): 16 s on 8 vCPUs (AMD EPYC).", "a film's single points in VASP, in r²SCAN+rVV10, r²SCAN, PBEsol and the LDA, with Bader's charges by critic2 (32 atoms): 1,341 s on 16 vCPUs (AMD EPYC).", "a film's one-shot HSE06 single point in VASP, after one in r²SCAN+rVV10 (32 atoms): 1,677 s on 16 vCPUs (AMD EPYC).", "a crystal's single points in VASP, in r²SCAN+rVV10, r²SCAN, PBEsol and the LDA, with Bader's charges by critic2, 2 runs (4 to 8 atoms): 258 to 301 s each on 8 vCPUs (AMD EPYC).", "a crystal's one-shot HSE06 single point in VASP, after one in r²SCAN+rVV10, 2 runs (8 atoms): 255 to 351 s each on 16 vCPUs (AMD EPYC).", "a crystal's single points in VASP, in r²SCAN+rVV10, r²SCAN, PBEsol and the LDA, with Bader's charges by critic2 (8 atoms): 472 s on 16 vCPUs (AMD EPYC).", "a crystal's r²SCAN+rVV10 relaxation in VASP, with steps from PET-MAD (4 atoms): 283 s on 8 vCPUs (AMD EPYC).", "a crystal's one-shot HSE06 single point in VASP, after one in r²SCAN+rVV10 (4 atoms): 370 s on 8 vCPUs (AMD EPYC)."]}